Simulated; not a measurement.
{"formula": "CsIn3", "space_group": "I-4m2", "property": "spin–orbit splittings at the band edges", "method": {"name": "r²SCAN with spin–orbit coupling", "program": "dft", "known_error": "In our tests on 11 semiconductors with no atom heavier than tellurium, r²SCAN's split-off energies were typically 5% under the measured ones (in Carrier and Wei, arXiv:cond-mat/0403409), while its gaps are usually too narrow, and its spin splittings have had only one test against measurement (Sakano et al., arXiv:1205.3005)."}, "notes": ["The bands, and so the gap, were made self-consistent with spin–orbit coupling, with no atom moved.", "Coordinates of k are in the reciprocal axes of the conventional cell."], "caution": "The crystal's structure or ground state is in some doubt; see the notes after the results.", "structure": {"cell": {"a": 7.128, "c": 16.921}, "sites": [["Cs", "2a", 0, 0, 0], ["Cs", "4f", 0, 0.5, 0.1271], ["In", "2b", 0, 0, 0.5], ["In", "8i", 0.2068, 0, 0.221], ["In", "8i", 0.3035, 0, 0.3911]], "relaxed_in": "r²SCAN", "starting_structure": "a measured one from the Crystallography Open Database"}, "values": {"r²SCAN_gap_without_the_coupling_eV": 0.15, "r²SCAN_gap_with_the_coupling_eV": 0.13, "valence_top_at": "near k = (0.39, 0.01, 1)", "conduction_bottom_at": "near k = (0.38, 0.38, 0.99)", "valence_spin_splitting_meV": 57, "conduction_spin_splitting_meV": 27}, "ground_state": {"method": "r²SCAN", "program": "dft", "energy_above_hull_meV_per_atom": 0, "magnetic_order": "none"}, "notes_on_the_results": {"notes": ["Without the coupling, neither edge is a threefold level that lies clear of the other bands, so no split-off energy is given.", "Spins at the valence edge: the band's two branches lie 57 meV apart. The edge is a valley away from the k-points at which time reversal makes them meet, so it has no linear coefficient. Of such points the band comes nearest to the edge at the zone-boundary point k = (0.5, 0, 0.5), 316 meV lower, near which its branches part by 2αk, with α of 0.42 eV Å roughly along [1 0 −1] and next to nothing across it.", "Spins at the conduction edge: the band's two branches lie 27 meV apart. The edge lies 0.153 Å⁻¹ from the zone-boundary point k = (0.5, 0.5, 0), where time reversal makes them meet, and 126 meV lower than the band there. That is more than the splitting, so the edge has been moved by something else, and no linear coefficient describes it. Close to that point the band's branches part by 2αk, with α of 0.46 eV Å along [0 0 1], 0.09 along [1 1 0], and next to nothing at right angles to both, which doesn't count as the edge's.", "The remaining notes are on the crystal's structure and ground state.", "In r²SCAN, a gap as narrow as this crystal's is often half the real one, or less."]}, "run_times": {"this_property": ["r²SCAN+SOC single point with band energies (12 atoms, 32 k-points, with a search for the band edges over many further k-points): 97 s on 16 vCPUs (AMD EPYC)."]}}